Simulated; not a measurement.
{"formula": "SrCuZn3", "space_group": "Cmcm", "property": "relaxed structure and formation energy", "method": {"name": "r²SCAN", "program": "dft", "known_error": "On alloys and other crystals with few anions or none in our tests, it missed measured formation enthalpies by 0.05 eV per atom and volumes by 1.5% on average. Its competing phases and elements may have used any of our builds. Put on one zero, their energies agreed within 0.13 meV per atom in nine of ten, but about one magnetic run in fifty ended in another state."}, "notes": ["A learned potential took the relaxation's first steps, and DFT finished it. No distortion of lower symmetry was looked for, except any that an order of spins or orbitals brings, so the crystal may be unstable against one.", "The hull is built from a list of measured and predicted phases of these elements, in the same method. Most of those were relaxed by a learned potential and then loosely by DFT, which in a few left the potential's cell as it was.", "In our tests the cohesive energies of 22 transition metals missed by 0.4 eV per atom on average, and a compound carries its elements' errors in proportion.", "The states at the Fermi level are averaged over about 0.1 eV.", "A label such as Zn1 counts that element's sites, in the structure's order.", "The formation energy is relative to fcc Sr (ferromagnetic in r²SCAN, unlike the real metal; the moments lower that metal by about 8 meV per Sr atom), fcc Cu and hcp Zn.", "Our list of phases has no other structure of this formula, so none was compared."], "values": {"formation_energy_eV_per_atom": -0.183, "energy_above_hull_meV_per_atom": 43, "cohesive_energy_eV_per_atom": 2.2, "band_gap_eV": 0.0, "states_at_fermi_level_per_eV_per_atom": 0.52, "unenhanced_sommerfeld_coefficient_mJ_per_K2_per_mol_of_atoms": 1.23, "density_g_per_cm3": 5.94, "volume_Å3_per_atom": 19.41, "magnetic_order": "none", "dimensions_of_bonding": 3, "is_polar": false, "nearest_neighbours_Å": {"Cu–Zn": 2.48, "Sr–Cu": 3.28}, "neighbours": {"Sr": "4 Cu (2 at 3.28 and 2 at 3.32 Å) and 13 Zn at 3.33 to 3.53 Å", "Cu": "5 Zn (1 at 2.48 and 4 at 2.49 Å) and 4 Sr (2 at 3.28 and 2 at 3.32 Å)", "Zn1": "1 Cu at 2.48 Å, 4 Zn at 2.61 Å and 5 Sr (2 at 3.33, 2 at 3.47 and 1 at 3.53 Å)", "Zn2": "2 Cu at 2.49 Å, 5 Zn (2 at 2.61, 1 at 2.71 and 2 at 3.08 Å) and 4 Sr (2 at 3.34 and 2 at 3.35 Å)"}, "lowest_mixture_of_other_formulas": [{"formula": "SrCu2Zn3", "space_group": "Cmcm", "share_of_atoms": 0.6, "formation_energy_eV_per_atom": -0.209, "structure_is_from": "Alexandria"}, {"formula": "SrZn5", "space_group": "Pnma", "share_of_atoms": 0.2, "formation_energy_eV_per_atom": -0.26, "structure_is_from": "the Materials Project"}, {"formula": "SrZn2", "space_group": "Imma", "share_of_atoms": 0.2, "formation_energy_eV_per_atom": -0.246, "structure_is_from": "the Materials Project"}], "energy_above_that_mixture_meV_per_atom": 43}, "structure": {"cell": {"a": 6.264, "b": 10.051, "c": 6.165}, "sites": [["Sr", "4c", 0, 0.2377, 0.25], ["Cu", "4c", 0, 0.6402, 0.25], ["Zn", "4c", 0, 0.8865, 0.25], ["Zn", "8e", 0.2834, 0, 0]], "relaxed_in": "r²SCAN", "before_relaxation": {"source": "a calculated one from the Alexandria database", "space_group": "Cmcm", "cell": {"a": 6.161, "b": 10.491, "c": 6.255}, "sites": [["Sr", "4c", 0, 0.2398, 0.25], ["Cu", "4c", 0, 0.6409, 0.25], ["Zn", "4c", 0, 0.8803, 0.25], ["Zn", "8e", 0.281, 0, 0]]}}, "notes_on_the_results": {"notes": ["The relaxed crystal is itself among the listed phases, one from Alexandria.", "No lower state came from starting with parallel spins."]}, "run_times": {"relaxation_and_ground_state": ["The learned potential PET-MAD, first guess at the structure, which DFT may not use (10 atoms): 10 s on 4 vCPUs (Intel Xeon).", "r²SCAN single point, 4 runs (10 atoms): from 8 s (48 k-points, spin-polarised) to 41 s (180 k-points, spin-polarised, light settings) on 4 vCPUs, summing to 99 s.", "r²SCAN single point (10 atoms, 180 k-points, spin-polarised, light settings): 3 s on one H100 GPU.", "r²SCAN relaxation (10 atoms, 192 k-points, 7 steps): 30 s on 4 vCPUs (Intel Xeon 6975P-C).", "r²SCAN relaxation (10 atoms, 480 k-points, 6 steps): 18 s on 16 vCPUs (AMD EPYC).", "r²SCAN single point with band energies (10 atoms, 240 k-points, bands at 211 k-points): 10 s on 16 vCPUs (AMD EPYC).", "Together these used 17 vCPU-minutes and 3 s of an H100."]}}